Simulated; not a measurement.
{"formula": "CaYAl6", "space_group": "Pmm2", "property": "relaxed structure and formation energy", "method": {"name": "r²SCAN", "program": "dft", "known_error": "On alloys and other crystals with few anions or none in our tests, it missed measured formation enthalpies by 0.05 eV per atom and volumes by 1.5% on average. Its competing phases and elements may have used any of our builds. Put on one zero, their energies agreed within 0.13 meV per atom in nine of ten, but about one magnetic run in fifty ended in another state."}, "notes": ["A learned potential took the relaxation's first steps, and DFT finished it. No distortion of lower symmetry was looked for, except any that an order of spins or orbitals brings, so the crystal may be unstable against one.", "The hull is built from a list of measured and predicted phases of these elements, in the same method. Most of those were relaxed by a learned potential and then loosely by DFT, which in a few left the potential's cell as it was.", "In our tests the cohesive energies of 22 transition metals missed by 0.4 eV per atom on average, and a compound carries its elements' errors in proportion.", "The states at the Fermi level are averaged over about 0.1 eV.", "A label such as Al1 counts that element's sites, in the structure's order.", "The formation energy is relative to fcc Ca, hcp Y (ferromagnetic in r²SCAN, unlike the real metal; the moments lower that metal by about 40 meV per Y atom) and fcc Al.", "Our list of phases has no other structure of this formula, so none was compared."], "structure": {"cell": {"a": 4.51, "b": 5.966, "c": 6.022}, "sites": [["Ca", "1a", 0, 0, 0], ["Y", "1d", 0.5, 0.5, 0.2222], ["Al", "1b", 0, 0.5, 0.8558], ["Al", "1c", 0.5, 0, 0.3763], ["Al", "2g", 0, 0.245, 0.4756], ["Al", "2h", 0.5, 0.2643, 0.7433]], "relaxed_in": "r²SCAN", "before_relaxation": {"source": "a calculated one from the Alexandria database", "space_group": "Pmm2", "cell": {"a": 4.449, "b": 5.981, "c": 6.149}, "sites": [["Ca", "1a", 0, 0, 0], ["Y", "1d", 0.5, 0.5, 0.2091], ["Al", "1b", 0, 0.5, 0.8531], ["Al", "1c", 0.5, 0, 0.3643], ["Al", "2g", 0, 0.252, 0.4671], ["Al", "2h", 0.5, 0.2555, 0.7399]]}}, "values": {"formation_energy_eV_per_atom": -0.308, "energy_above_hull_meV_per_atom": 62, "cohesive_energy_eV_per_atom": 3.78, "band_gap_eV": 0.0, "states_at_fermi_level_per_eV_per_atom": 0.4, "unenhanced_sommerfeld_coefficient_mJ_per_K2_per_mol_of_atoms": 0.94, "density_g_per_cm3": 2.98, "volume_Å3_per_atom": 20.25, "magnetic_order": "none", "dimensions_of_bonding": 3, "is_polar": true, "nearest_neighbours_Å": {"Al–Al": 2.72, "Ca–Al": 3.11, "Y–Al": 3.12}, "neighbours": {"Ca": "12 Al at 3.11 to 3.48 Å", "Y": "12 Al at 3.12 to 3.44 Å [distorted anticuboctahedron]", "Al1": "6 Al (4 at 2.74 and 2 at 2.75 Å), 2 Ca at 3.11 Å and 2 Y at 3.15 Å", "Al2": "6 Al (2 at 2.72 and 4 at 2.75 Å), 2 Y at 3.12 Å and 2 Ca at 3.20 Å", "Al3": "7 Al at 2.75 to 3.04 Å, 2 Y at 3.12 Å and 2 Ca at 3.22 and 3.48 Å", "Al4": "7 Al (6 at 2.72 to 2.81 and 1 at 3.15 Å), 2 Ca at 3.16 Å and 2 Y at 3.21 and 3.44 Å"}, "shortest_distances_of_other_pairs_Å": {"Ca–Y": 3.97}, "lowest_mixture_of_other_formulas": [{"formula": "YAl3", "space_group": "P6_3/mmc", "share_of_atoms": 0.5, "formation_energy_eV_per_atom": -0.468, "structure_is_from": "the Materials Project"}, {"formula": "CaAl2", "space_group": "Fd-3m", "share_of_atoms": 0.375, "formation_energy_eV_per_atom": -0.363, "structure_is_from": "the Materials Project"}, {"formula": "Al", "share_of_atoms": 0.125}], "energy_above_that_mixture_meV_per_atom": 62}, "notes_on_the_results": {"notes": ["No lower state came from starting with parallel or opposed spins."]}, "run_times": {"relaxation_and_ground_state": ["The learned potential PET-MAD, first guess at the structure, which DFT may not use (8 atoms): 14 s on 4 vCPUs (AMD EPYC).", "r²SCAN single point, 7 runs (8 atoms): from 7 s (200 k-points, light settings) to 16 s (560 k-points) on 4 vCPUs (AMD EPYC), summing to 69 s.", "r²SCAN single point, 4 runs (16 atoms, spin-polarised, light settings): from 8 s (105 k-points) to 9 s (100 k-points) on 16 vCPUs (AMD EPYC), summing to 34 s.", "r²SCAN relaxation, 2 runs (8 atoms): 14 s (560 k-points, 5 steps) and 15 s (240 k-points, 10 steps) on 16 vCPUs (AMD EPYC).", "r²SCAN single point with band energies (8 atoms, 280 k-points, bands at 255 k-points): 9 s on 16 vCPUs (AMD EPYC).", "Together these used 25 vCPU-minutes."]}}